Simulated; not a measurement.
{"formula": "Sr2CaLaTe4", "space_group": "P2/m", "property": "relaxed structure and formation energy", "method": {"name": "r²SCAN+rVV10", "program": "dft"}, "notes": ["A learned potential took the relaxation's first steps, and DFT finished it. No distortion of lower symmetry was looked for, except any that an order of spins or orbitals brings, so the crystal may be unstable against one.", "The values with spin–orbit coupling rest on a further run, with no atom moved. All the others leave it out.", "The hull is built from a list of measured and predicted phases of these elements, in the same method. Most of those were relaxed by a learned potential and then loosely by DFT, which in a few left the potential's cell as it was.", "The states at the Fermi level are averaged over about 0.1 eV.", "A label such as Sr1 counts that element's sites, in the structure's order.", "Our list of phases has no other structure of this formula, so none was compared."], "structure": {"cell": {"a": 7.984, "b": 4.594, "c": 8.016, "beta": 109.32}, "sites": [["Sr", "1a", 0, 0, 0], ["Sr", "1e", 0.5, 0.5, 0], ["Ca", "1f", 0, 0.5, 0.5], ["La", "1g", 0.5, 0, 0.5], ["Te", "2m", 0.2431, 0, 0.7394], ["Te", "2n", 0.2484, 0.5, 0.257]], "relaxed_in": "r²SCAN+rVV10", "before_relaxation": {"source": "a calculated one from the Alexandria database", "space_group": "P2/m", "cell": {"a": 8.036, "b": 4.627, "c": 8.069, "beta": 109.35}, "sites": [["Sr", "1a", 0, 0, 0], ["Sr", "1e", 0.5, 0.5, 0], ["Ca", "1f", 0, 0.5, 0.5], ["La", "1g", 0.5, 0, 0.5], ["Te", "2m", 0.2436, 0, 0.7387], ["Te", "2n", 0.2497, 0.5, 0.2582]]}}, "values": {"formation_energy_eV_per_atom": -1.927, "energy_above_hull_meV_per_atom": 36, "cohesive_energy_eV_per_atom": 4.47, "band_gap_eV": 0.0, "states_at_fermi_level_per_eV_per_atom": 0.3, "unenhanced_sommerfeld_coefficient_mJ_per_K2_per_mol_of_atoms": 0.71, "density_g_per_cm3": 5.17, "volume_Å3_per_atom": 34.68, "magnetic_order": "none", "formation_energy_with_spin_orbit_eV_per_atom": -1.919, "band_gap_with_spin_orbit_eV": 0.0, "states_at_fermi_level_with_spin_orbit_per_eV_per_atom": 0.3, "dimensions_of_bonding": 3, "is_polar": false, "nearest_neighbours_Å": {"Ca–Te": 3.2, "La–Te": 3.24, "Sr–Te": 3.28}, "neighbours": {"Sr1": "6 Te (4 at 3.28 and 2 at 3.29 Å) [SrTe₆ octahedron]", "Sr2": "6 Te at 3.32 Å [SrTe₆ octahedron]", "Ca": "6 Te (4 at 3.20 and 2 at 3.21 Å) [CaTe₆ octahedron]", "La": "6 Te at 3.24 Å [LaTe₆ octahedron]", "Te1": "2 Ca at 3.20 Å, 1 La at 3.24 Å and 3 Sr (1 at 3.29 and 2 at 3.32 Å)", "Te2": "1 Ca at 3.21 Å, 2 La at 3.24 Å and 3 Sr (2 at 3.28 and 1 at 3.32 Å)"}, "lowest_mixture_of_other_formulas": [{"formula": "SrTe", "space_group": "Fm-3m", "share_of_atoms": 0.5, "formation_energy_eV_per_atom": -2.04, "structure_is_from": "the Materials Project"}, {"formula": "CaTe", "space_group": "Fm-3m", "share_of_atoms": 0.25, "formation_energy_eV_per_atom": -1.927, "structure_is_from": "the Materials Project"}, {"formula": "LaTe", "space_group": "Fm-3m", "share_of_atoms": 0.25, "formation_energy_eV_per_atom": -1.842, "structure_is_from": "the Materials Project"}], "energy_above_that_mixture_meV_per_atom": 36}, "notes_on_the_results": {"notes": ["Through its 6 Te, Sr1 shares edges with 6 Sr, 4 Ca and 2 La, and corners with 6 La. Through its 6 Te, Sr2 shares edges with 6 Sr, 2 Ca and 4 La, and corners with 6 Ca. Through its 6 Te, Ca shares edges with 6 Sr, 2 Ca and 4 La, and corners with 6 Sr. Through its 6 Te, La shares edges with 6 Sr, 4 Ca and 2 La, and corners with 6 Sr.", "The formation energy is relative to fcc Sr (ferromagnetic in r²SCAN+rVV10, unlike the real metal; the moments lower that metal by about 8 meV per Sr atom), fcc Ca, double hcp La and trigonal Te.", "No lower state came from starting with parallel or opposed spins. The first, coarse run had moments, which died in the relaxation."], "on_the_method": {"known_error": "On compounds with a large volume per atom in our tests, it missed measured formation enthalpies by 0.06 eV per atom and volumes by 1.7% on average. Its competing phases and elements may have used any of our builds. Put on one zero, their energies agreed within 0.13 meV per atom in nine of ten, but about one magnetic run in fifty ended in another state."}}, "run_times": {"relaxation_and_ground_state": ["The learned potential PET-MAD, first guess at the structure, which DFT may not use (8 atoms): 11 s on 4 vCPUs (AMD EPYC).", "r²SCAN+rVV10 single point, 6 runs (8 atoms): from 13 s (140 k-points, light settings) to 20 s (32 k-points, spin-polarised) on 4 vCPUs (AMD EPYC), summing to 97 s.", "r²SCAN+rVV10 single point, 8 runs: from 7 s (8 atoms, 120 k-points, spin-polarised, light settings) to 13 s (16 atoms, 70 k-points, spin-polarised, light settings) on 16 vCPUs (AMD EPYC), summing to 89 s.", "r²SCAN+rVV10 relaxation, 2 runs (8 atoms, 128 k-points, spin-polarised, 5 steps): 23 to 25 s each on 16 vCPUs (AMD EPYC).", "r²SCAN+rVV10 single point with band energies (8 atoms, 168 k-points, bands at 236 k-points): 12 s on 16 vCPUs (AMD EPYC).", "r²SCAN+rVV10 single point with density of states (8 atoms, 80 k-points, 640-point k-mesh for the density of states): 12 s on 16 vCPUs (AMD EPYC).", "r²SCAN+rVV10+SOC single point with density of states (8 atoms, 80 k-points, 640-point k-mesh for the density of states): 48 s on 16 vCPUs (AMD EPYC).", "Together these used 63 vCPU-minutes."]}}